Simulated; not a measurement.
{"formula": "La2Ti2SiO9", "space_group": "C2/m", "property": "doping limits", "method": {"name": "r²SCAN supercells of the charged native defects, at one k-point, corrected for their size, and set against HSE06's band edges", "program": "VASP 6.6.1, with our DFT code for the band edges and the permittivity, and pydefect 0.10.1 for the correction", "known_error": "Where two crystals' limits differed by 0.75 eV or more, the one with the lower value had reached the higher measured carrier density in 26 of 26 p-type pairs, mostly against three oxides, and 36 of 47 n-type ones, and in wide gaps the limits can be too hopeful by 0.7 eV or more."}, "notes": ["The limits are from vacancies of La, Ti, Si and O; the vacancy of a whole SiO₄ ion; interstitial La, Ti, Si and O; the antisites O on La, O on Ti, O on Si, La on O, Ti on O, Ti on La, Si on O, Si on La and La on Ti. Of the sites of O, only three were calculated. Net charges are in brackets, with any spin. With its electrons paired, each is taken at its usual charges, or, if it has none, at growing charges of both signs, up to one that is too great for it, and beyond 4 only as far as its ions' full charges lead. Unpaired electrons are tried where one of those states has a level for them. A listed state needn't be the defect's stable one anywhere in the gap, and at a high charge may include carriers that the host traps beside it. No molecular ion was calculated as an interstitial. The supercell has 84 atoms, and its images lie 9.6 Å apart. There, at one mean-value k-point, away from Γ, VASP relaxed 170 defect structures with PBEsol, and then, with r²SCAN, each defect's best at each charge that it held. A relaxation stops, often at its first step in the second functional, once it is predicted to gain under 4 meV more in the first or 8 meV in the second, and that gain is counted. One that runs out of steps may have up to 50 meV left. The size correction (after Kumagai and Oba) uses a static permittivity of 26 to 40 by axis.", "A limit is the Fermi level at which the first of these native defects costs nothing, and says nothing of whether a dopant dissolves or is shallow.", "Aligned by the mean electrostatic potential, HSE06's valence-band top lies 0.67 eV below r²SCAN's, and its conduction-band bottom 0.51 eV above r²SCAN's, whose gap is 3.07 eV with the supercell's settings. HSE06 can make a gap this wide too narrow, and both limits too hopeful. In our tests the limits were up to 0.7 eV too hopeful in main-group oxides and nitrides, and the gaps fell shortest in salts, while those of titanates and a tantalate were about right. The chemical potentials are bounded by the crystal's competing phases, calculated in our DFT code with r²SCAN at 0 K, and by O₂ at 1000 K and 1 bar, with free energies from CODATA and the NIST-JANAF tables. Any lower form of its own formula is ignored.", "The remaining notes are on the crystal's structure and ground state.", "In a wide-gap oxide of Ti, V, Nb, Ta, Mo or W, the gap in r²SCAN is typically 0 to 15% below the measured edge of absorption, by our tests."], "caution": "Some of these results are doubtful; see the notes after them.", "structure": {"cell": {"a": 17.025, "b": 5.744, "c": 7.66, "beta": 111.09}, "sites": [["La", "4i", 0.1057, 0, 0.6947], ["La", "4i", 0.2114, 0, 0.3042], ["Ti", "4g", 0, 0.2412, 0], ["Ti", "4i", 0.4187, 0, 0.5523], ["Si", "4i", 0.3382, 0, 0.0208], ["O", "4h", 0, 0.2783, 0.5], ["O", "4i", 0.0242, 0, 0.1779], ["O", "4i", 0.2451, 0, 0.8695], ["O", "4i", 0.3463, 0, 0.2368], ["O", "4i", 0.4726, 0, 0.814], ["O", "8j", 0.1169, 0.2576, 0.0126], ["O", "8j", 0.1605, 0.2604, 0.4819]], "relaxed_in": "r²SCAN", "starting_structure": "a measured one from the Crystallography Open Database"}, "values": {"host_band_gap_eV": 4.25, "p_type_limit_above_valence_band_eV": 1.71, "n_type_limit_below_conduction_band_eV": -0.4, "growth_for_these_limits": "the best for each doping", "are_only_lower_bounds": true}, "ground_state": {"method": "r²SCAN", "program": "our DFT code", "energy_above_hull_meV_per_atom": 0, "magnetic_order": "none"}, "notes_on_the_results": {"notes": ["p-type limit: 1.71 eV, counted from the valence-band top into the gap. With the Fermi level there, the O vacancy (2+) costs nothing. This is in the growth that favours p-type doping most, with chemical potentials, counted from the elements at 0 K, of −8.25 eV for La, −7.92 eV for Ti, −7.10 eV for Si and −1.10 eV for O, in equilibrium with O₂ gas at 1000 K and 1 bar, solid La₂Si₂O₇ from the Materials Project and solid La₂Ti₂O₇ from the Materials Project.", "In that growth, with the Fermi level at the valence-band top, the formation energies, in the order in which the donors would pin it, are −3.42 eV for the O vacancy (2+), −8.93 eV for Ti on O (6+), −5.81 eV for interstitial Si (4+), −8.42 eV for Si on O (6+), −5.57 eV for interstitial Ti (4+), −5.31 eV for the SiO₄ vacancy (4+), −6.03 eV for interstitial Si (5+, spin 1/2), −5.40 eV for Ti on O (5+, spin 1/2), −5.35 eV for La on O (5+), −4.63 eV for Si on O (5+, spin 1/2), −2.26 eV for interstitial La (3+), −2.91 eV for interstitial La (4+, spin 1/2), −1.83 eV for Si on O (4+), −0.43 eV for Ti on La (+), −1.71 eV for Ti on O (4+), −0.39 eV for Si on La (2+, spin 1/2), 2.27 eV for Si on O (3+, spin 1/2), 0.85 eV for Si on La (+), 2.76 eV for O on La (3+, spin 1), 3.10 eV for La on O (3+), 3.35 eV for O on Si (3+, spin 1/2), 3.71 eV for Ti on O (3+, spin 1/2), 3.34 eV for O on La (2+, spin 1/2), 3.63 eV for O on Si (2+), 5.78 eV for Si on O (2+), 7.03 eV for Ti on O (2+), 4.04 eV for O on Si (+, spin 1/2) and 4.82 eV for O on La (+). For a lower form of O on La (3+, spin 1), O on Ti (2+), O on Ti (+) and La on O (4+) there is only a rough estimate from PBEsol, by which each would pin the Fermi level later. Around the O vacancy (2+), its nearest Ti (at first 1.88 Å away) moves about 0.3 Å outwards.", "n-type limit: −0.40 eV, counted from the conduction-band bottom into the gap, and so inside the band. Only with the Fermi level there would the Ti vacancy (4−) cost nothing. In a gap this wide, the error in that edge leaves it open whether n-type doping is hindered. This is in the growth that favours n-type doping most, with chemical potentials, counted from the elements at 0 K, of −3.52 eV for La, −1.62 eV for Ti, −0.80 eV for Si and −4.25 eV for O, in equilibrium with solid La₂Si₂O₇ from the Materials Project, solid La₂Ti₂O₇ from the Materials Project and solid La₄Ti₉Si₄O₃₀ from the Materials Project.", "In that growth, with the Fermi level at the conduction-band bottom, the formation energies, in the order in which the acceptors would pin it, are 1.61 eV for the Ti vacancy (4−), 1.99 eV for the La vacancy (3−), 1.35 eV for interstitial O (2−), 3.31 eV for the Si vacancy (4−), 4.57 eV for O on La (5−), 6.22 eV for O on Ti (5−, spin 1/2), 4.22 eV for the Ti vacancy (3−, spin 1/2), 5.88 eV for O on La (4−, spin 1/2), 5.02 eV for the Si vacancy (3−, spin 1/2), 6.92 eV for O on Ti (4−), 7.66 eV for O on Si (4−), 2.12 eV for La on Ti (−), 7.03 eV for O on La (3−), 4.74 eV for Ti on O (2−), 5.28 eV for Si on O (2−), 9.06 eV for O on Si (3−, spin 1/2), 9.29 eV for O on Ti (3−, spin 1/2), 3.48 eV for interstitial O (−, spin 1/2), 9.41 eV for O on La (2−, spin 1/2), 11.34 eV for O on Si (2−), 11.65 eV for O on Ti (2−), 11.78 eV for O on La (−), 13.02 eV for O on Si (−, spin 1/2) and 14.28 eV for O on Ti (−, spin 1/2). For O on Ti (6−) there is only a rough estimate from PBEsol, by which it would pin the Fermi level later. Around the Ti vacancy (4−), its 6 nearest O (at first 1.88 to 1.99 Å away) move by 0.1 to 0.3 Å outwards.", "O on La (4+), O on Ti (4+), O on Ti (3+), O on Si (4+) and the La vacancy (2−) are left out, since each doesn't hold that charge here, and takes electrons from the valence band or from distant atoms. La on O (+), O on Si (6−), O on Si (5−), La on O (−), Ti on O (4−), Ti on O (−), Ti on O (3−), Si on O (4−), Si on O (−) and Si on O (3−) are left out, since each doesn't hold that charge here, and gives electrons to the conduction band or to distant atoms. Whether a defect holds a charge was tested only in PBEsol or r²SCAN, so a state that is left out might be held with the Fermi level between r²SCAN's band edge and HSE06's. The n-type limit lies beyond r²SCAN's own band edge, so such a state could pin the Fermi level sooner. Ti on Si wasn't calculated, being neutral at the ions' usual charges. But such an added ion may take another charge, so a limit may be too hopeful. One of the runs for O on La (5−) gave no usable energy, so a cheaper form may have been missed. A hole or an electron in a wide orbital that is made of a band's own states is taken to move with that band's edge from r²SCAN to HSE06. The formation energies above include that change, which is 0.67 eV for O on Si (3+, spin 1/2).", "A self-trapped electron in the perfect crystal, which isn't counted here, costs nothing with the Fermi level 0.62 eV below the conduction-band bottom, so by this method it pins the Fermi level there first."]}, "run_times": {"this_property": ["Our DFT code, r²SCAN single point (28 atoms, 36 k-points): 7 s on 16 vCPUs (AMD EPYC).", "Our DFT code, HSE06 single point with band energies (28 atoms, 16 k-points, bands at 2 k-points): 2.2 min on 16 vCPUs (AMD EPYC).", "Our DFT code, r²SCAN single point with band energies (28 atoms, 60 k-points, bands at 4 k-points): 20 s on 4 vCPUs (AMD EPYC 9R45).", "Our DFT code, r²SCAN DFPT Γ-point phonons, permittivity and Born charges with their ground state (28 atoms, 36 k-points, further k-points of its own for the field's response): 93 s on 16 vCPUs (AMD EPYC).", "pydefect, finite-size charge corrections, 225 runs: 2 to 4 s each on 4 vCPUs, summing to 11 min.", "Its runs, timed or not, include those on the perfect crystal, and any on an element, but not those behind its hull of competing phases."]}}